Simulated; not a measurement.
{"formula": "Th3PuN6", "space_group": "P-1", "property": "band gap", "method": {"name": "HSE06, without phonons or spin–orbit coupling", "program": "dft", "known_error": "We have no test on such magnets, and in our tests on four magnetic dioxides of actinides HSE06 missed the measured gap by 0.3 eV on average."}, "notes": ["Whether the gap is direct is judged in the zone of the magnetic cell, which is twice as large as the crystal's primitive cell and folds its bands.", "Spin–orbit coupling, which is left out, splits a partly filled f shell, and may change this gap markedly.", "The remaining notes are on the crystal's structure and ground state.", "A partly filled 5f shell has several states in r²SCAN, and a calculation can end in one that is up to 0.1 eV per atom above the lowest, with another gap and another ranking of the magnetic orders. An order of the 5f electrons can distort a crystal far more here than it really does: in our tests it strained a cubic one by 3.5%.", "r²SCAN puts the filled 5f levels of plutonium too high and the empty ones too low, so the real gap may be much wider than r²SCAN's.", "r²SCAN can choose the wrong magnetic order, or give one to a crystal that really has none."], "caution": "The crystal's structure or ground state is in some doubt; see the notes after the results.", "structure": {"cell": {"a": 6.928, "b": 7.005, "c": 7.053, "alpha": 91.99, "beta": 91.51, "gamma": 92.37}, "sites": [["Th", "2i", 0.0562, 0.7552, 0.5634], ["Th", "2i", 0.2481, 0.4415, 0.946], ["Th", "2i", 0.438, 0.9417, 0.2501], ["Pu", "1a", 0, 0, 0], ["Pu", "1h", 0.5, 0.5, 0.5], ["N", "2i", 0.0328, 0.6971, 0.8998], ["N", "2i", 0.0919, 0.9646, 0.302], ["N", "2i", 0.2136, 0.4436, 0.5753], ["N", "2i", 0.2899, 0.0874, 0.9667], ["N", "2i", 0.4143, 0.802, 0.5574], ["N", "2i", 0.4419, 0.5895, 0.1943]], "relaxed_in": "r²SCAN", "starting_structure": "a calculated one from the Alexandria database"}, "values": {"band_gap_eV": 1.96, "gap_type": "direct", "least_direct_gap_eV": 1.96, "band_gap_with_spin_orbit_eV": null}, "ground_state": {"method": "r²SCAN", "program": "dft", "energy_above_hull_meV_per_atom": 11, "band_gap_eV": 0.85, "band_gap_with_spin_orbit_eV": 0.71, "magnetic_order": "antiferromagnetic", "kind_of_order_is_decided_in_this_method": false}, "notes_on_the_results": {"notes": ["HSE06 with spin–orbit coupling isn't set up here for magnets. The change that the coupling makes in r²SCAN would leave a gap of 1.82 eV, but what it does to this partly filled shell there needn't hold in HSE06.", "The remaining notes are on the crystal's structure and ground state.", "The crystal's relaxation began in space group R-3 with 20 atoms in the primitive cell, and didn't keep that symmetry.", "The ground state's moments on plutonium are the spins alone, without the orbital moments that spin–orbit coupling brings. The real moments on plutonium, and their order, may be quite different, or they may vanish.", "The magnetic order is undecided, since the lowest states are too close to rank with confidence.", "The ground state's band edges weren't searched for again with spin–orbit coupling, so its gap with that may be too wide."]}, "run_times": {"this_property": ["HSE06 single point with band energies (40 atoms, 12 k-points, bands at 6 k-points, spin-polarised): 38 min on 32 vCPUs (Intel Xeon).", "PBEsol+U single point, 2 runs (40 atoms, 6 k-points, spin-polarised): 2.4 to 4.2 min each on 4 vCPUs (Intel Xeon).", "PBEsol+U search for the lowest filling of the orbitals (40 atoms, 6 k-points, spin-polarised, light settings): 8.8 min on 4 vCPUs (AMD EPYC).", "HSE06 single point, with its SCF unconverged (40 atoms, 12 k-points, spin-polarised): 3.0 min on 32 vCPUs (AMD EPYC).", "HSE06 single point (40 atoms, 12 k-points, spin-polarised): 16 min on 32 vCPUs (AMD EPYC).", "Together these used 31 vCPU-hours."]}}